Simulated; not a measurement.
{"formula": "NaTa3O8", "space_group": "Ibam", "property": "point defect", "of": {"defect": "interstitial O"}, "method": {"name": "HSE06 supercell at one k-point, with the atoms held where r²SCAN left them after a search in PBEsol, and corrected for its size", "program": "VASP 6.6.1, with our DFT code for the band gap and the permittivities, and pydefect 0.10.1 for the correction"}, "notes": ["Charges from +4 to −2 were calculated, in a supercell of 96 atoms whose images lie 10.1 Å apart. There, at one mean-value k-point, away from Γ, VASP relaxed 25 defect structures with PBEsol, and then, with r²SCAN, the best at each charge that the defect held. A relaxation stops, often at its first step in the second functional, once it is predicted to gain under 4 meV more in the first or 8 meV in the second, and that gain is counted. One that runs out of steps may have up to 50 meV left. The size correction (after Kumagai and Oba) uses a static permittivity of 22 to 74 by axis.", "VASP then ran HSE06 on six of the defect's structures and on the perfect cell, with the atoms held. Those are the states that were stable in r²SCAN or might become so, and the hybrid hasn't tested any other charge. The valence-band top is the perfect cell's highest level, moved by r²SCAN's step from its k-point to the true top, and the gap of 4.2 eV is HSE06's by our DFT code. These values leave out spin–orbit coupling, which hardly changes the ground state's gap.", "Each charge's spin was chosen at a k-point that splits degenerate levels, and in PBEsol unless another came close there, so a higher one may be the true one. Only its likeliest places were calculated, so a lower one may have been missed. Only the nearest neighbours are listed, so longer bonds may be left out.", "The remaining notes are on the crystal's structure and ground state.", "A real form can lie above another if it is made at high pressure or temperature. DFT can also misrank two forms, as r²SCAN puts rutile above anatase, and hcp Co above bcc.", "In a wide-gap oxide of Ti, V, Nb, Ta, Mo or W, the gap in r²SCAN is typically 0 to 15% below the measured edge of absorption, by our tests."], "caution": "Some of these results are doubtful; see the notes after them.", "values": {"host_band_gap_eV": 4.23, "stable_charges": [3, 2, 0, -2], "transition_levels": [{"charges": "+3/+2", "above_valence_band_eV": 0.25, "below_conduction_band_eV": 3.98}, {"charges": "+2/0", "above_valence_band_eV": 1.03, "below_conduction_band_eV": 3.2}, {"charges": "0/-2", "above_valence_band_eV": 3.01, "below_conduction_band_eV": 1.22}]}, "structure": {"cell": {"a": 7.244, "b": 10.411, "c": 7.024}, "sites": [["Na", "4a", 0, 0, 0.25], ["Ta", "4b", 0.5, 0, 0.25], ["Ta", "8j", 0.2395, 0.2628, 0], ["O", "8j", 0.0112, 0.8272, 0], ["O", "8j", 0.115, 0.4298, 0], ["O", "16k", 0.1947, 0.358, 0.2968]], "relaxed_in": "r²SCAN", "starting_structure": "a measured one from the Crystallography Open Database"}, "ground_state": {"method": "r²SCAN", "program": "our DFT code", "energy_above_hull_meV_per_atom": 8, "magnetic_order": "none"}, "notes_on_the_results": {"notes": ["As the Fermi level rises through the gap, the defect's charge goes from +3 to +2, then 0, then −2. (+3/+2) lies 0.25 eV above the valence-band top and 3.98 eV below the conduction-band bottom. (+2/0) lies 1.03 eV above the valence-band top and 3.20 eV below the conduction-band bottom. It takes more than one electron at once (negative U), and there the charge +1 lies 0.32 eV higher. (0/−2) lies 3.01 eV above the valence-band top and 1.22 eV below the conduction-band bottom. It takes more than one electron at once (negative U), and there the charge −1 lies 0.97 eV higher.", "Counting from the valence-band top, the study from r²SCAN's energies, in the same gap, has (+3/+2) at 0.53 eV; (+2/0) at 0.93 eV; (0/−2) at 2.85 eV.", "At a charge of −2, it has 2 Ta at 2.06 Å, 4 O at 2.25 to 2.46 Å and 1 Na at 2.26 Å, and one O atom has moved 1.1 Å away from it. At a charge of 0, it has 1 O at 1.48 Å, and one O atom has moved 0.8 Å away from it. At a charge of +2, it has 2 O at 1.47 Å. At a charge of +3, with one unpaired electron and 74% of the atoms' spin on three O, it has 2 O at 1.39 to 1.41 Å, and one Na atom has moved 0.7 Å away from it.", "At a charge of +3, HSE06 leaves a force of 2.5 eV/Å, net of any in the perfect cell, on an atom, so that state might gain up to some tenths of an eV by relaxing.", "That near the valence-band top, and at so high a charge, (+3/+2) may not lie in the gap at all, given the error of the correction for the cell's size.", "In the study in r²SCAN, the last hole at a charge of +3 is bound hardly more deeply, if at all, than one that traps itself in the perfect crystal, which gains 0.47 eV with its self-interaction avoided. So it may belong or pass to the host, and that charge may not be stable. In such a compound of Ta, HSE06's gap may be too wide as well as too narrow, and the levels' depths err with it.", "The remaining notes are on the crystal's structure and ground state.", "The crystal lies 8 meV per atom above another structure of this formula, one built by analogy with a form of LiTa₃O₈, in space group C2/c."], "on_the_method": {"known_error": "This sort of defect wasn't checked systematically, but donors' levels deeper than 0.1 eV were 0.3 eV from measured ones on average, and anion vacancies' 0.5 eV."}}, "run_times": {"this_property": ["Our DFT code, r²SCAN single point (24 atoms, 48 k-points): 17 s on 4 vCPUs (Intel Xeon Platinum 8488C).", "Our DFT code, HSE06 single point with band energies (24 atoms, 3×3×3 k-mesh, bands at 3 k-points): 69 s on 16 vCPUs (Intel Xeon).", "Our DFT code, r²SCAN single point with band energies (24 atoms, 4×4×4 k-mesh, bands at 4 k-points): 18 s on 4 vCPUs (Intel Xeon).", "Our DFT code, r²SCAN DFPT Γ-point phonons, permittivity and Born charges with their ground state (24 atoms, 48 k-points, further k-points of its own for the field's response): 2.7 min on 4 vCPUs (Intel Xeon 6975P-C).", "pydefect, finite-size charge corrections, 32 runs: 2 to 3 s each on 4 vCPUs (AMD EPYC), summing to 80 s.", "Its runs, timed or not, include those on the perfect crystal, and the semilocal search for the defect's structures."]}}